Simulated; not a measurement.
{"formula": "SrInIrO6", "space_group": "P-31c", "property": "magnetic moments under pressure", "method": {"name": "r²SCAN, from cells of slightly less and more volume with the shape and atoms relaxed, at 0 K", "program": "dft", "known_error": "In our tests of r²SCAN on three strongly magnetic metals, the net moment's fall with pressure was within 12% of the measured one in two of them, but three times too small in YFe₂, and in 29 crystals whose d ln m/d ln V was 1 or more, another meta-GGA found no magnetic order in half, and typically differed by a factor of two in the rest."}, "notes": ["The values leave out spin–orbit coupling.", "The remaining notes are on the crystal's structure and ground state.", "Without a U, r²SCAN can turn an insulating oxide or halide with moments into a metal.", "The magnetic orders were compared without spin–orbit coupling, which is strong on Ir, and can change which is lowest.", "r²SCAN can give a metal moments that are too large, or that the real one lacks, and can choose the wrong order."], "values": {"log_moment_slope_with_log_volume": 0.02, "hydrostatic_bulk_modulus_GPa": 75.1}, "structure": {"cell": {"a": 5.431, "c": 10.345}, "sites": [["Sr", "2b", 0, 0, 0], ["In", "2c", "1/3", "2/3", 0.25], ["Ir", "2d", "2/3", "1/3", 0.25], ["O", "12i", 0.0357, 0.3909, 0.6454]], "relaxed_in": "r²SCAN", "starting_structure": "a calculated one from the Alexandria database"}, "ground_state": {"method": "r²SCAN", "program": "dft", "energy_above_hull_meV_per_atom": 111, "magnetic_order": "ferromagnetic"}, "notes_on_the_results": {"notes": ["With 2% less and more volume (steps of 0.02 in ln V), and the shape and atoms relaxed, in the same magnetic order, the pressure changes by +1.55 and −1.45 GPa, which is a bulk modulus of 75.1 GPa. Each 1% of volume changes a by 0.11% and c by 0.79%.", "The integral of the spin density's size, which is 0.23 μB per atom, changes by −0.05% when squeezed and by +0.05% when stretched, so d ln m/d ln V is 0.02. The net moment changes by −0.001 and +0.001 μB per formula unit."]}, "run_times": {"this_property": ["r²SCAN relaxation in a fixed cell, 7 runs (18 atoms, 384 k-points, spin-polarised): from 37 s (3 steps) to 3.2 min (5 steps) on 16 vCPUs (AMD EPYC), summing to 10 min."]}}